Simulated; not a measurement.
{"formula": "Na2TlIn6", "space_group": "R-3m", "property": "orbital make-up of the electronic states", "method": {"name": "r²SCAN, with Löwdin's projections of the states", "program": "our DFT code", "known_error": "In our tests on 61 crystals, our DFT code and VASP agreed within 0.05 eV on a centre and 1 point on a share nine times in ten, but another choice of orbitals often changes a share by 10 to 60% of itself, and typically moves a centre by 0.1 eV, or by 0.3 for an early metal's d and 0.7 for a metal's p."}, "notes": ["Our DFT code projects the states on free atoms' orbitals, made orthogonal by Löwdin's method, and our own script averages over energy, so counts and shares are approximate.", "A shell's centre is the mean energy of the middle 80% of its filled states, over all its element's atoms, and its marks are the means around their 10% and 90% points. Its count includes its share of the bonds, so a formally empty shell has one too.", "Energies are from the Fermi level, and states are counted down to −17 eV. A shell may have gaps between its marks, so its centre is a mean and needn't be a level. Weight in a distant band can pull a mark far out, and the centre too.", "Densities of states are of both spins, and are converged to about 5%, except beside narrow peaks and in dips. Those at the Fermi level are averaged over about 0.1 eV, so beside a steep edge they take in its tail.", "The rest of the states lies in shells that aren't named, such as most elements' outer s, or in no orbital, as between the atoms. Most metals' empty p shells aren't projected on, so their neighbours' counts and shares take in part of that weight.", "These states are calculated without spin–orbit coupling, which would split In 5p and Tl 6p."], "values": {"filled_shells": {"Tl 6s": {"electrons_per_atom": 1.6, "centre_eV": -5.5, "lower_mark_eV": -8.6, "upper_mark_eV": -1.3}, "Tl 6p": {"electrons_per_atom": 1.5, "centre_eV": -3.67, "lower_mark_eV": -7.5, "upper_mark_eV": -0.7}, "In 5s": {"electrons_per_atom": 1.2, "centre_eV": -5.22, "lower_mark_eV": -8.1, "upper_mark_eV": -1.8}, "In 5p": {"electrons_per_atom": 2.0, "centre_eV": -2.78, "lower_mark_eV": -7.0, "upper_mark_eV": -0.4}}, "states_at_the_fermi_level_per_eV_per_atom": 0.38, "mean_states_per_eV_per_atom_in_ranges_from_the_fermi_level": {"−1.5 to 0 eV": 0.4, "−0.3 to 0 eV": 0.44, "0 to 0.3 eV": 0.38, "0 to 1.5 eV": 0.42}, "shares_at_the_fermi_level_percent": {"In 5p": 71, "In 5s": 15, "Tl 6p": 7, "Tl 6s": 3, "the rest": 4}, "states_at_the_fermi_level_per_eV_per_atom_of_its_element": {"Tl 6s": 0.087, "Tl 6p": 0.24, "In 5s": 0.084, "In 5p": 0.4}}, "structure": {"cell": {"a": 8.933, "c": 10.452}, "sites": [["Na", "6c", 0, 0, 0.3301], ["Tl", "3a", 0, 0, 0], ["In", "18g", 0.3328, 0, 0.5]], "relaxed_in": "r²SCAN", "starting_structure": "a calculated one from the Alexandria database"}, "ground_state": {"method": "r²SCAN", "program": "our DFT code", "energy_above_hull_meV_per_atom": 36, "magnetic_order": "none"}, "notes_on_the_results": {"notes": ["Within 1.5 eV of the Fermi level the density of states, per eV and atom and averaged over about 0.1 eV, is highest (0.50) at the upper end of that range. Within 1.5 eV of the Fermi level it is lowest (0.29) at −0.95 eV."]}, "run_times": {"this_property": ["Our DFT code, r²SCAN single point with density of states (9 atoms, 6×6×6 k-mesh, 11×11×11 k-mesh for the density of states): 11 s on 16 vCPUs (AMD EPYC)."]}}